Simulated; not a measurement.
{"formula": "LiBC4N4", "space_group": "P-43m", "property": "relaxed structure and formation energy", "method": {"name": "r²SCAN", "program": "dft", "known_error": "On compounds other than oxides and halides in our tests, it missed measured formation enthalpies by 0.06 eV per atom and volumes by 1.6% on average. Its competing phases and elements may have used any of our builds. Put on one zero, their energies agreed within 0.13 meV per atom in nine of ten, but about one magnetic run in fifty ended in another state."}, "notes": ["A learned potential took the relaxation's first steps, and DFT finished it. No distortion of lower symmetry was looked for, except any that an order of spins or orbitals brings, so the crystal may be unstable against one.", "The hull is built from a list of measured and predicted phases of these elements, in the same method. Most of those were relaxed by a learned potential and then loosely by DFT, which in a few left the potential's cell as it was.", "Our list of phases has no other structure of this formula, so none was compared.", "The gap in r²SCAN is typically 20 to 30% too narrow, by our tests."], "values": {"formation_energy_eV_per_atom": -0.029, "energy_above_hull_meV_per_atom": 442, "cohesive_energy_eV_per_atom": 5.77, "band_gap_eV": 6.87, "gap_is_direct": false, "least_direct_gap_eV": 6.98, "density_g_per_cm3": 1.22, "volume_Å3_per_atom": 16.55, "magnetic_order": "none", "dimensions_of_bonding": 3, "is_polar": false, "nearest_neighbours_Å": {"C–N": 1.15, "B–C": 1.58, "Li–N": 2.02}, "neighbours": {"Li": "4 N at 2.02 Å [LiN₄ tetrahedron]", "B": "4 C at 1.58 Å", "C": "1 N at 1.15 Å and 1 B at 1.58 Å (N–C–B 180°)", "N": "1 C at 1.15 Å and 1 Li at 2.02 Å"}, "lowest_mixture_of_other_formulas": [{"formula": "C", "share_of_atoms": 0.35}, {"formula": "Li2CN2", "space_group": "I4/mmm", "share_of_atoms": 0.25, "formation_energy_eV_per_atom": -0.765, "structure_is_from": "the Materials Project"}, {"formula": "N2", "space_group": "Pa-3", "share_of_atoms": 0.2, "formation_energy_eV_per_atom": -0.016, "structure_is_from": "the Materials Project"}, {"formula": "BN", "space_group": "P6_3/mmc", "share_of_atoms": 0.2, "formation_energy_eV_per_atom": -1.379, "structure_is_from": "the Materials Project"}], "energy_above_that_mixture_meV_per_atom": 442}, "measured": ["Measured at an unlisted temperature: a = 5.481 Å (Inorganic Chemistry, 2005; COD 4308584). The relaxed volume is 0.6% larger. In the measured cell, the relaxed fractional coordinates put every atom within 0.01 Å of its measured place.", "Measured: density 1.228 g/cm³ (cubic, calculated from X-ray cell)."], "structure": {"cell": {"a": 5.491}, "sites": [["Li", "1a", 0, 0, 0], ["B", "1b", 0.5, 0.5, 0.5], ["C", "4e", 0.3334, 0.3334, 0.3334], ["N", "4e", 0.2125, 0.2125, 0.2125]], "relaxed_in": "r²SCAN", "before_relaxation": {"source": "a measured one from the Crystallography Open Database", "space_group": "P-43m", "cell": {"a": 5.481}, "sites": [["Li", "1a", 0, 0, 0], ["B", "1b", 0.5, 0.5, 0.5], ["C", "4e", 0.3331, 0.3331, 0.3331], ["N", "4e", 0.2129, 0.2129, 0.2129]]}}, "notes_on_the_results": {"notes": ["The formation energy is relative to bcc Li, α-rhombohedral B, graphite and N₂ molecules.", "The relaxed crystal is itself among the listed phases, one from the Materials Project, and the Materials Project or the COD lists a sample in its space group.", "No moments survive from a start with parallel spins.", "The band gap is indirect, from X to Γ. The least direct gap lies at a point near k = (0.13, 0.1, 0.1). Here k is in the reciprocal axes of the conventional cell."]}, "run_times": {"relaxation_and_ground_state": ["r²SCAN single point, 2 runs (10 atoms): 4 s (54 k-points, spin-polarised) and 4 s (256 k-points) on 4 vCPUs.", "r²SCAN relaxation (10 atoms, 54 k-points, 5 steps): 9 s on 4 vCPUs (Intel Xeon 6975P-C).", "r²SCAN single point with band energies, 3 runs (10 atoms, 54 k-points): from 4 s (bands at 25 k-points) to 15 s (bands at 7 k-points) on 4 vCPUs, summing to 29 s.", "Together these used 3.1 vCPU-minutes."]}}